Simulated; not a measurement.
{"formula": "La3Mg2Cu4", "space_group": "C2/m", "property": "relaxed structure and formation energy", "method": {"name": "r²SCAN", "program": "dft", "known_error": "On alloys and other crystals with few anions or none in our tests, it missed measured formation enthalpies by 0.05 eV per atom and volumes by 1.5% on average. Its competing phases and elements may have used any of our builds. Put on one zero, their energies agreed within 0.13 meV per atom in nine of ten, but about one magnetic run in fifty ended in another state."}, "notes": ["A learned potential took the relaxation's first steps, and DFT finished it. No distortion of lower symmetry was looked for, except any that an order of spins or orbitals brings, so the crystal may be unstable against one.", "The hull is built from a list of measured and predicted phases of these elements, in the same method. Most of those were relaxed by a learned potential and then loosely by DFT, which in a few left the potential's cell as it was.", "In our tests the cohesive energies of 22 transition metals missed by 0.4 eV per atom on average, and a compound carries its elements' errors in proportion.", "The states at the Fermi level are averaged over about 0.1 eV.", "A label such as La1 counts that element's sites, in the structure's order.", "The formation energy is relative to double hcp La, hcp Mg and fcc Cu.", "Our list of phases has no other structure of this formula, so none was compared."], "structure": {"cell": {"a": 11.639, "b": 4.499, "c": 8.707, "beta": 116}, "sites": [["La", "2a", 0, 0, 0], ["La", "4i", 0.374, 0, 0.298], ["Mg", "4i", 0.3211, 0, 0.65], ["Cu", "4i", 0.0717, 0, 0.4178], ["Cu", "4i", 0.2672, 0, 0.9353]], "relaxed_in": "r²SCAN", "before_relaxation": {"source": "a calculated one from the Alexandria database", "space_group": "C2/m", "cell": {"a": 11.628, "b": 4.491, "c": 8.808, "beta": 115.96}, "sites": [["La", "2a", 0, 0, 0], ["La", "4i", 0.3713, 0, 0.299], ["Mg", "4i", 0.3254, 0, 0.6549], ["Cu", "4i", 0.0718, 0, 0.4167], ["Cu", "4i", 0.2706, 0, 0.9361]]}}, "values": {"formation_energy_eV_per_atom": -0.122, "energy_above_hull_meV_per_atom": 59, "cohesive_energy_eV_per_atom": 3.54, "band_gap_eV": 0.0, "states_at_fermi_level_per_eV_per_atom": 0.65, "unenhanced_sommerfeld_coefficient_mJ_per_K2_per_mol_of_atoms": 1.54, "density_g_per_cm3": 5.83, "volume_Å3_per_atom": 22.76, "magnetic_order": "none", "dimensions_of_bonding": 3, "is_polar": false, "nearest_neighbours_Å": {"Cu–Cu": 2.62, "Mg–Cu": 2.71, "La–Cu": 2.84}, "neighbours": {"La1": "8 Cu (2 at 3.36, 4 at 3.37 and 2 at 3.39 Å), 4 Mg at 3.62 Å and 2 La at 3.97 Å", "La2": "7 Cu at 2.84 to 3.20 Å, 4 Mg (2 at 3.36 and 2 at 3.38 Å) and 2 La at 3.45 and 3.97 Å", "Mg": "4 Cu (1 at 2.71, 2 at 2.76 and 1 at 2.82 Å), 2 Mg at 3.29 Å and 6 La (2 at 3.36, 2 at 3.38 and 2 at 3.62 Å)", "Cu1": "1 Cu at 2.63 Å, 3 Mg (1 at 2.71 and 2 at 2.76 Å) and 5 La (2 at 3.06, 2 at 3.20 and 1 at 3.36 Å)", "Cu2": "2 Cu at 2.62 Å, 1 Mg at 2.82 Å and 6 La (3 at 2.84 to 2.99 and 3 at 3.37 to 3.39 Å)"}, "lowest_mixture_of_other_formulas": [{"formula": "La2MgCu2", "space_group": "P4/mbm", "share_of_atoms": 0.37, "formation_energy_eV_per_atom": -0.175, "structure_is_from": "the Materials Project"}, {"formula": "LaCu2", "space_group": "P6/mmm", "share_of_atoms": 0.333, "formation_energy_eV_per_atom": -0.195, "structure_is_from": "the Materials Project"}, {"formula": "LaMg2Cu", "space_group": "Cmcm", "share_of_atoms": 0.296, "formation_energy_eV_per_atom": -0.171, "structure_is_from": "OQMD"}], "energy_above_that_mixture_meV_per_atom": 59}, "notes_on_the_results": {"notes": ["No lower state came from starting with parallel spins."]}, "run_times": {"relaxation_and_ground_state": ["The learned potential PET-MAD, first guess at the structure, which DFT may not use (9 atoms): 15 s on 4 vCPUs (AMD EPYC).", "r²SCAN single point, 2 runs (9 atoms): 20 s (180 k-points, light settings) and 36 s (54 k-points, spin-polarised) on 4 vCPUs (Intel Xeon).", "r²SCAN single point, 3 runs (9 atoms): from 6 s (180 k-points, spin-polarised, light settings) to 8 s (480 k-points) on 16 vCPUs (AMD EPYC), summing to 21 s.", "r²SCAN relaxation (9 atoms, 240 k-points, 7 steps): 22 s on 16 vCPUs (Intel Xeon).", "r²SCAN single point with band energies (9 atoms, 240 k-points, bands at 264 k-points): 10 s on 16 vCPUs (AMD EPYC).", "Together these used 19 vCPU-minutes."]}}